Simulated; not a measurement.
{"formula": "Mg3Pt2Zn", "space_group": "Cmmm", "property": "optical response and colour of a metal", "method": {"name": "r²SCAN", "program": "dft", "known_error": "In our tests on 21 metals, its reflectance near 633 nm missed the measured one by 4 percentage points in the median, but by 19 to 28 in copper, TiN and AuAl₂, and in an earlier test by 38 in VN."}, "notes": ["The spectrum is that of independent particles, without local fields or spin–orbit coupling. The free electrons' damping isn't calculated, but taken as 0.1 eV. The transitions between bands are smeared by 0.1 eV, and their lifetimes, which would smooth peaks and dips, are left out.", "A reflectance is a flat surface's at normal incidence, and the colour is that of its mirror reflection in daylight. They and ε are means over polarisations. The film is free-standing and has that mean ε, and the sunlight is AM1.5G. The sphere is far smaller than the wavelength, and a value for a range is a mean over photon energy.", "The lowest plasmon is taken as the first energy at which ε₁ rises through zero with an ε₂ under 2, or under 5 if that zero is sharp. The strongest peak of energy loss can lie far higher. Over 8 eV ε₁ often grazes zero, so the plasmon can be many eV wide, and another zero could have counted. Its energy hasn't been tested against measurement."], "values": {"unscreened_plasma_energy_of_free_electrons_eV": 7.02, "least_unscreened_plasma_energy_over_polarisations_eV": 6.97, "polarisation_of_plasmon_and_onset": "none, as they are those of the mean ε", "lowest_plasmon_eV": 14.41, "interband_onset_eV": null, "reflectance_percent": {"450 nm": 72, "550 nm": 77, "633 nm": 82, "650 nm": 82}, "permittivity_at_633_nm": {"ε1": -21, "ε2": 12}, "interband_ε2": {"0.5 eV": 70, "0.75 eV": 76, "1 eV": 48, "1.25 eV": 30, "1.5 eV": 23, "2 eV": 11, "3 eV": 5.8, "5 eV": 3.8}, "plasmonic_quality_−ε1/ε2_at_633_nm": 1.8, "colour_CIELAB": {"L*": 90, "a*": 2, "b*": 5, "C*": 5}, "sunlight_absorbed_by_an_opaque_piece_percent": 20, "daylight_through_a_10_nm_film_percent": 31, "width_of_hyperbolic_range_eV": 0.0, "absorption_of_a_small_sphere_in_water_um2_per_um3": {"400 to 700 nm": 18, "700 to 1350 nm": 2.1}, "mean_interband_ε2_from_800_to_2500_nm": 49}, "structure": {"cell": {"a": 4.304, "b": 12.999, "c": 3.424}, "sites": [["Mg", "2a", 0, 0, 0], ["Mg", "4i", 0, 0.3266, 0], ["Pt", "4j", 0, 0.1603, 0.5], ["Zn", "2c", 0.5, 0, 0.5]], "relaxed_in": "r²SCAN", "starting_structure": "a calculated one from the Alexandria database"}, "ground_state": {"method": "r²SCAN", "program": "dft", "energy_above_hull_meV_per_atom": 70, "magnetic_order": "none"}, "notes_on_the_results": {"notes": ["The free electrons' plasma energy is 7.02 eV (7.1 along a, 7.0 along b and 7.0 along c). The mean ε₁ first rises through zero at 9.21 eV, but with an ε₂ of 2.5 that is too damped to count as a plasmon. With such a loss a zero counts only if its width is under a fifth of its energy, and this one's width is more than that energy. The lowest zero that is sharp, or has little loss, is the plasmon at 14.41 eV.", "The mean ε₂ of the transitions between bands is already over 1 at 0.3 eV, the lowest energy that is looked at, so no onset is given. A clear window, in which it stays under 1 just above the plasmon, is looked for only where the plasmon lies under 5 eV.", "At 633 nm, depending on the polarisation, it reflects 81% along a, 80% along b and 84% along c, a contrast of 4 points.", "The absorption of a small sphere of it in water has no strong, clear peak between 0.5 and 5 eV, but rises to 123 μm² per μm³ by 5 eV. The sphere's plasmon needs ε₁ near −3.5 and a small ε₂.", "From 7.49 eV to 8 eV, the highest that is looked at, ε₁ is negative for one polarisation and positive for another. But to count as hyperbolic it has to be larger in size than ε₂ in both, and no such range is 0.05 eV wide. Within that stretch it comes nearest at 7.80 eV, where ε is −0.14 + 2.9i along a, −0.13 + 2.6i along b and 0.14 + 2.9i along c.", "The remaining notes are on the crystal's structure and ground state.", "Another structure of this formula, one from Alexandria in space group Pnma, lies 38 meV per atom below the crystal."]}, "run_times": {"this_property": ["r²SCAN single point with independent-particle optics (6 atoms, 660 k-points, 330-point k-mesh for the optics, 81 bands, k·p interpolation between the k-points): 50 s on 4 vCPUs (Intel Xeon)."]}}